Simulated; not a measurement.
{"formula": "CsSb2Br7", "space_group": "P-1", "property": "electric field gradients and quadrupole couplings", "method": {"name": "r²SCAN+rVV10", "program": "dft", "known_error": "In our tests on 74 crystals, 83 quadrupole couplings of various elements lay typically 10% from the measured ones, and within 25% four times in five, though small ones can be far off."}, "notes": ["The gradients are for atoms at rest. Vzz is the tensor's principal value of largest size. A coupling is the size of eQVzz/h, for the isotope's tabulated quadrupole moment Q (Stone, IAEA, INDC(NDS)-0833, 2021). A site's number counts its element's sites in the structure's order.", "Spin–orbit coupling is left out, which can move the gradients at and beside Sb. In our tests it moved some heavy elements' by next to nothing, and Bi's in Bi₂Se₃ by over half.", "The remaining notes are on the crystal's structure and ground state.", "The gap of a halide in r²SCAN+rVV10 is typically 25 to 35% too narrow, by our tests.", "With spin–orbit coupling a gap in r²SCAN+rVV10 is usually too narrow, so it needn't be nearer the real one than the gap without."], "structure": {"cell": {"a": 7.534, "b": 9.423, "c": 10.447, "alpha": 77.68, "beta": 84.51, "gamma": 76.98}, "sites": [["Cs", "2i", 0.1077, 0.1499, 0.1826], ["Sb", "2i", 0.1895, 0.2913, 0.5633], ["Sb", "2i", 0.3696, 0.6496, 0.1203], ["Br", "2i", 0.0087, 0.7804, 0.1624], ["Br", "2i", 0.1187, 0.6436, 0.558], ["Br", "2i", 0.2338, 0.0156, 0.5558], ["Br", "2i", 0.2562, 0.4823, 0.9424], ["Br", "2i", 0.3802, 0.8651, 0.9249], ["Br", "2i", 0.3883, 0.3428, 0.3449], ["Br", "2i", 0.4588, 0.8066, 0.2835]], "relaxed_in": "r²SCAN+rVV10", "starting_structure": "a guess, made by putting other elements into another crystal's structure, and relaxing or resizing it with learned potentials"}, "values": {"sites": {"Cs": {"Vzz_1e21_V_per_m2": 1.01, "asymmetry": 0.2, "isotope": "133Cs", "quadrupole_coupling_size_MHz": 0.084, "highest_NQR_line_MHz": 0.018}, "Sb1": {"Vzz_1e21_V_per_m2": -14.4, "asymmetry": 0.19, "isotope": "121Sb", "quadrupole_coupling_size_MHz": 189, "highest_NQR_line_MHz": 56.3}, "Sb2": {"Vzz_1e21_V_per_m2": -12.1, "asymmetry": 0.16, "isotope": "121Sb", "quadrupole_coupling_size_MHz": 159, "highest_NQR_line_MHz": 47.5}, "Br1": {"Vzz_1e21_V_per_m2": 25.7, "asymmetry": 0.49, "Vzz_axis": "towards a neighbouring Sb", "isotope": "79Br", "quadrupole_coupling_size_MHz": 192, "highest_NQR_line_MHz": 99.9}, "Br2": {"Vzz_1e21_V_per_m2": 33.2, "asymmetry": 0.36, "Vzz_axis": "towards a neighbouring Sb", "isotope": "79Br", "quadrupole_coupling_size_MHz": 248, "highest_NQR_line_MHz": 126}, "Br3": {"Vzz_1e21_V_per_m2": 42.9, "asymmetry": 0.09, "Vzz_axis": "towards a neighbouring Sb", "isotope": "79Br", "quadrupole_coupling_size_MHz": 320, "highest_NQR_line_MHz": 160}, "Br4": {"Vzz_1e21_V_per_m2": -19.2, "asymmetry": 0.37, "Vzz_axis": "at 88° to its shortest bond (to Sb)", "isotope": "79Br", "quadrupole_coupling_size_MHz": 144, "highest_NQR_line_MHz": 73.4}, "Br5": {"Vzz_1e21_V_per_m2": 43.8, "asymmetry": 0.07, "Vzz_axis": "towards a neighbouring Sb", "isotope": "79Br", "quadrupole_coupling_size_MHz": 327, "highest_NQR_line_MHz": 164}, "Br6": {"Vzz_1e21_V_per_m2": 37.3, "asymmetry": 0.09, "Vzz_axis": "towards a neighbouring Sb", "isotope": "79Br", "quadrupole_coupling_size_MHz": 278, "highest_NQR_line_MHz": 139}, "Br7": {"Vzz_1e21_V_per_m2": 30.6, "asymmetry": 0.53, "Vzz_axis": "towards a neighbouring Sb", "isotope": "79Br", "quadrupole_coupling_size_MHz": 228, "highest_NQR_line_MHz": 119}}}, "ground_state": {"method": "r²SCAN+rVV10", "program": "dft", "energy_above_hull_meV_per_atom": 0, "magnetic_order": "none"}, "notes_on_the_results": {"notes": ["By Löwdin's projections, Br3's p orbital along the axis of Vzz holds 1.49 electrons, and the two across it 1.90 each on average; Br5's p orbital along the axis of Vzz holds 1.48 electrons, and the two across it 1.90 each on average; Br6's p orbital along the axis of Vzz holds 1.54 electrons, and the two across it 1.90 each on average. These counts move charge from anions to cations, so they compare only between sites with like neighbours, and to about 0.03 electron. In our tests such counts followed large changes of a gradient, but not always those of about 10%."]}, "run_times": {"this_property": ["r²SCAN+rVV10 single point with electric field gradients (20 atoms, 60 k-points): 23 s on 16 vCPUs (Intel Xeon).", "r²SCAN+rVV10 single point (20 atoms, 60 k-points): 33 s on 16 vCPUs (Intel Xeon).", "Together these used 15 vCPU-minutes."]}}